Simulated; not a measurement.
{"formula": "Ga0.75Sc0.25TaO4", "space_group": "P2/c", "property": "random alloy", "of": {"alloy": "Ga1-xScxTaO4", "x": 0.25}, "method": {"name": "r²SCAN on a special quasirandom cell of 120 atoms, at 0 K and without the entropy of mixing; the gap is HSE06's without spin–orbit coupling, self-consistent on one k-point, plus what a dense mesh adds in the end members, and with degenerate band edges averaged", "program": "The DFT code, and icet 4.0 for the arrangement", "known_error": "In our tests on 35 oxides of early transition metals to which it gave over 4 eV, HSE06's gap was always wider than the measured one, mostly an edge of absorption, by 1.0 eV on average; in 15 alloys, mostly of tetrahedral semiconductors, its bowing was 0.2 eV off on average."}, "notes": ["A point with no name holds a band edge of an end member, and in the alloy may lie on a valley's slope.", "In our tests two codes' mixing energies differed by up to 1.3 meV per atom, which here would be 0.04 eV in the interaction parameter.", "The distances are means over each shared site's 6 nearest atoms.", "Coordinates of k are in the reciprocal axes of the conventional cell."], "structure": {"cell": {"a": 4.647, "b": 5.61, "c": 4.999, "beta": 89.99}, "sites": [[{"Ga": 0.75, "Sc": 0.25}, "2e", 0, 0.1663, 0.25], ["Ta", "2f", 0.5, 0.6796, 0.25], ["O", "4g", 0.2307, 0.1146, 0.917], ["O", "4g", 0.2748, 0.3879, 0.4234]], "relaxed_in": "r²SCAN", "starting_structure": "one between the relaxed GaTaO4 and ScTaO4, both begun in the structure of GaTaO4, which is a calculated one from the Materials Cloud three-dimensional crystals database, as copied in the data set Massive Atomic Diversity"}, "values": {"band_gap_eV": 5.21, "band_gap_with_spin_orbit_eV": 5.2, "gap_type": "indirect", "valence_top_at": "Γ", "conduction_bottom_at": "near k = (0.12, 0.01, −0.45)", "least_direct_gap_eV": 5.5, "gaps_to_the_conduction_edge_at_other_points_eV": {"near k = (0.29, 0.49, 0.35)": 5.45, "near k = (0.12, 0, 0.36)": 5.46, "zone-boundary point k = (0, 0.5, 0)": 5.62, "near k = (0.36, 0, −0.39)": 5.68, "near k = (0.05, 0.5, 0.34)": 5.69}, "bowing_at_this_x_eV": 0.88, "end_members_gaps_in_this_structure_eV": {"GaTaO4": 5.17, "ScTaO4": 5.84}, "mixing_energy_meV_per_atom": 7.0, "interaction_parameter_eV_per_shared_site": 0.225, "formation_energy_eV_per_atom": -2.879, "density_g_per_cm3": 7.86, "volume_Å3_per_atom": 10.86, "volume_above_vegards_law_percent": 0.0, "mean_nearest_neighbour_distances_Å": {"Ga–O": 2.0, "Sc–O": 2.09}}, "ground_state": {"method": "r²SCAN", "program": "dft", "energy_above_hull_meV_per_atom": 7}, "notes_on_the_results": {"notes": ["The bowing is of the gap from Γ to near k = (0.12, 0.01, −0.45), which is 5.17 eV in GaTaO4 and 5.98 in ScTaO4.", "The structure is the supercell's average, in GaTaO4's symmetry, and the atoms lie up to 0.12 Å from its sites. A learned potential took the relaxation's first steps, and DFT finished it.", "The formation energy is relative to α-Ga, hcp Sc (ferromagnetic in r²SCAN, unlike the real metal; the moments lower that metal by about 40 meV per Sc atom), bcc Ta and O₂ molecules."]}, "run_times": {"this_property": ["r²SCAN single point, 4 runs (12 atoms): from 3 s (48 k-points) to 36 s (300 k-points) on 4 vCPUs, summing to 74 s.", "r²SCAN relaxation (12 atoms, 72 k-points, 6 steps): 8 s on 4 vCPUs (AMD EPYC).", "r²SCAN single point with band energies (12 atoms, 72 k-points, bands at 163 k-points): 9 s on 16 vCPUs (AMD EPYC).", "r²SCAN single point with band energies, 2 runs (12 atoms, 72 k-points): 7 s (bands at 85 k-points) and 11 s (bands at 99 k-points) on 4 vCPUs (Intel Xeon).", "r²SCAN+SOC single point with band energies (12 atoms, 48 k-points, bands at 16 k-points): 6 s on 16 vCPUs (AMD EPYC).", "The learned potential PET-MAD, first guess at the structure, which DFT may not use (12 atoms): 15 s on 4 vCPUs (AMD EPYC).", "r²SCAN single point, 4 runs (12 atoms): from 9 s (80 k-points) to 14 s (300 k-points) on 4 vCPUs (Intel Xeon), summing to 44 s.", "r²SCAN relaxation, 3 runs (12 atoms): from 6 s (48 k-points, 2 steps) to 13 s (72 k-points, 6 steps) on 4 vCPUs (Intel Xeon), summing to 31 s.", "r²SCAN relaxation (120 atoms, 2×2×2 k-mesh, 5 steps): 32 s on 16 vCPUs (AMD EPYC).", "r²SCAN single point with band energies, 2 runs: 8 s (12 atoms, 72 k-points, bands at 147 k-points) and 56 s (120 atoms, 1 k-point, bands at 12 k-points) on 16 vCPUs (Intel Xeon).", "r²SCAN single point with band energies, 4 runs (12 atoms): from 6 s to 7 s (both of those: 10 k-points, bands at 9 k-points) on 4 vCPUs (Intel Xeon), summing to 27 s.", "The learned potential PET-MAD, relaxations of the shaken end members, with the choice of their supercell (120 atoms): 28 s on 4 vCPUs (Intel Xeon).", "HSE06 single point with band energies, 4 runs (12 atoms, bands at 9 k-points): from 8 s (48 k-points) to 13 s (10 k-points) on 16 vCPUs, summing to 46 s.", "icet and the learned potential PET-MAD, search for a special quasirandom structure, and its relaxation to start DFT from (120 atoms): 55 s on 4 vCPUs (Intel Xeon).", "r²SCAN+SOC single point with band energies, 2 runs (12 atoms, 10 k-points, bands at 9 k-points): 15 to 16 s each on 4 vCPUs (Intel Xeon).", "HSE06 single point with unfolded bands (120 atoms, 1 k-point, bands at 9 k-points): 57 min on 16 vCPUs (Intel Xeon).", "Together these used 16 vCPU-hours.", "Of these, the runs added for a random alloy's supercell (methods run: r²SCAN, a learned potential, HSE06, r²SCAN+SOC) used 16 vCPU-hours.", "A calculation may also rest on runs that weren't added for it.", "Its runs, timed or not, include those on its pure end members."]}}